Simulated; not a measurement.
{"formula": "La4Pd12Al", "space_group": "Im-3m", "property": "relaxed structure and formation energy", "method": {"name": "r²SCAN", "program": "dft", "known_error": "On alloys and other crystals with few anions or none in our tests, it missed measured formation enthalpies by 0.05 eV per atom and volumes by 1.5% on average. Its competing phases and elements may have used any of our builds. Put on one zero, their energies agreed within 0.13 meV per atom in nine of ten, but about one magnetic run in fifty ended in another state."}, "notes": ["A learned potential took the relaxation's first steps, and DFT finished it. No distortion of lower symmetry was looked for, except any that an order of spins or orbitals brings, so the crystal may be unstable against one.", "The hull is built from a list of measured and predicted phases of these elements, in the same method. Most of those were relaxed by a learned potential and then loosely by DFT, which in a few left the potential's cell as it was.", "In our tests the cohesive energies of 22 transition metals missed by 0.4 eV per atom on average, and a compound carries its elements' errors in proportion.", "The states at the Fermi level are averaged over about 0.1 eV.", "A label such as Pd1 counts that element's sites, in the structure's order.", "The formation energy is relative to double hcp La, fcc Pd (ferromagnetic in r²SCAN, unlike the real metal; the moments lower that metal by about 10 meV per Pd atom) and fcc Al.", "Our list of phases has no other structure of this formula, so none was compared."], "structure": {"cell": {"a": 8.597}, "sites": [["La", "8c", 0.25, 0.25, 0.25], ["Pd", "12d", 0.25, 0, 0.5], ["Pd", "12e", 0.2871, 0, 0], ["Al", "2a", 0, 0, 0]], "relaxed_in": "r²SCAN", "before_relaxation": {"source": "a guess, made by putting other elements into another crystal's structure, and relaxing or resizing it with learned potentials", "space_group": "Im-3m", "cell": {"a": 8.61}, "sites": [["La", "8c", 0.25, 0.25, 0.25], ["Pd", "12d", 0.25, 0, 0.5], ["Pd", "12e", 0.2869, 0, 0], ["Al", "2a", 0, 0, 0]]}}, "values": {"formation_energy_eV_per_atom": -0.881, "energy_above_hull_meV_per_atom": 0, "cohesive_energy_eV_per_atom": 4.91, "band_gap_eV": 0.0, "states_at_fermi_level_per_eV_per_atom": 0.22, "unenhanced_sommerfeld_coefficient_mJ_per_K2_per_mol_of_atoms": 0.52, "density_g_per_cm3": 9.72, "volume_Å3_per_atom": 18.69, "magnetic_order": "none", "dimensions_of_bonding": 3, "is_polar": false, "nearest_neighbours_Å": {"Pd–Al": 2.47, "Pd–Pd": 2.82, "La–Pd": 3.04}, "neighbours": {"La": "12 Pd (6 at 3.04 and 6 at 3.06 Å) [cuboctahedron]", "Pd1": "8 Pd (4 at 2.82 and 4 at 3.04 Å) and 4 La at 3.04 Å [cuboctahedron]", "Pd2": "1 Al at 2.47 Å, 4 Pd at 2.82 Å and 4 La at 3.06 Å", "Al": "6 Pd at 2.47 Å [octahedron]"}, "shortest_distances_of_other_pairs_Å": {"La–Al": 3.72}, "lowest_mixture_of_other_formulas": [{"formula": "La8Pd24Al", "space_group": "Pm-3m", "share_of_atoms": 0.647, "formation_energy_eV_per_atom": -0.867, "structure_is_by_analogy": true}, {"formula": "La2Pd6Al", "space_group": "R-3m", "share_of_atoms": 0.353, "formation_energy_eV_per_atom": -0.894, "structure_is_by_analogy": true}], "energy_above_that_mixture_meV_per_atom": -4}, "notes_on_the_results": {"notes": ["The relaxed crystal is itself among the listed phases, one built by analogy with a form of La₄Pd₁₂In.", "No lower state came from starting with parallel spins."]}, "run_times": {"relaxation_and_ground_state": ["The learned potential PET-MAD, first guess at the structure, which DFT may not use (17 atoms): 11 s on 4 vCPUs (AMD EPYC).", "r²SCAN single point, 5 runs (17 atoms): from 10 s (5×5×5 k-mesh, light settings) to 21 s (7×7×7 k-mesh) on 4 vCPUs (AMD EPYC), summing to 77 s.", "r²SCAN relaxation (17 atoms, 5×5×5 k-mesh, 4 steps): 12 s on 16 vCPUs (AMD EPYC).", "r²SCAN single point with band energies (17 atoms, 6×6×6 k-mesh, bands at 47 k-points): 13 s on 16 vCPUs (AMD EPYC).", "Together these used 13 vCPU-minutes."]}}